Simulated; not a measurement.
{"formula": "CsAlBr4", "space_group": "Pnma", "property": "surface energy and band edges", "of": {"face": "(1 0 0)", "termination": "Br, with Cs at 0.56 Å beneath it as cut"}, "method": {"name": "r²SCAN+rVV10 on a slab, with HSE06 for the band edges that are marked so", "program": "dft", "known_error": "In our tests on ten faces, ionisation energies were on average 0.4 eV off in HSE06 and 0.8 in r²SCAN, and up to 1.1 and 1.7 too low (MgO), and seven faces' affinities 0.3 and 0.4 eV off on average, and up to 0.9 and 1.2; the surface energy is untested."}, "notes": ["The band edges are the crystal's own, and leave out the face's states in the gap.", "The cut breaks 13.8 Cs–Br (3.66 to 4.03 Å) bonds per nm², for the two new faces together.", "The slab is bare and stoichiometric. A learned potential (PET-OMat) chose its cut and starting positions, from which r²SCAN+rVV10 relaxed it, with its middle held. A reconstruction may have been missed.", "The remaining notes are on the crystal's structure and ground state.", "The gap of a halide in r²SCAN+rVV10 is typically 25 to 35% too narrow, by our tests."], "caution": "Some of these results are doubtful; see the notes after them.", "structure": {"cell": {"a": 12.082, "b": 7.404, "c": 9.791}, "sites": [["Cs", "4c", 0.1811, 0.25, 0.1731], ["Al", "4c", 0.0727, 0.25, 0.6926], ["Br", "4c", 0.2277, 0.25, 0.5555], ["Br", "4c", 0.4101, 0.25, 0.9291], ["Br", "8d", 0.0818, 0.0002, 0.8335]], "relaxed_in": "r²SCAN+rVV10", "starting_structure": "a measured one from the Crystallography Open Database", "slab": {"atoms": 48, "thickness_A": 24.2, "surface_cell": {"a": 7.4, "b": 9.79, "gamma": 90.0}}}, "values": {"surface_energy_J_per_m2": 0.18, "ionisation_energy_eV": 6.71, "electron_affinity_eV": 1.68, "ionisation_energy_hse06_eV": 7.19, "electron_affinity_hse06_eV": 1.56, "gap_at_face_eV": 4.82, "filled_surface_states_above_valence_top_eV": 0.22, "tensile_surface_stress_averaged_over_directions_N_per_m": 0.1, "outer_atoms_move_out_from_slab_middle_A": {"Br": 0.06}}, "ground_state": {"method": "r²SCAN+rVV10", "program": "dft", "energy_above_hull_meV_per_atom": 5, "magnetic_order": "none"}, "notes_on_the_results": {"notes": ["Another cut of this face, which the learned potential puts about as low or lower, wasn't calculated to the end or failed a check.", "The remaining notes are on the crystal's structure and ground state.", "The crystal lies 5 meV per atom above another structure of this formula, one built by analogy with a form of CsTlBr₄, in space group P2_12_12_1."]}, "run_times": {"this_property": ["The learned potential PET-OMat, first guess at the structure, which DFT may not use (24 atoms): 17 s on 4 vCPUs (AMD EPYC).", "The learned potential PET-OMat, screening and relaxations of candidate slabs, 4 runs (at most 128 atoms): from 70 s (1 face) to 8.1 min (13 faces) on 16 vCPUs, summing to 14 min.", "r²SCAN+rVV10 relaxation in a fixed cell, 7 runs (6 k-points, cell with vacuum): from 20 s (24 atoms, 7 steps) to 90 s (72 atoms, 6 steps) on 16 vCPUs, summing to 4.9 min.", "r²SCAN+rVV10 single point, 8 runs (cell with vacuum): from 9 s (48 atoms, 2 k-points) to 43 s (72 atoms, 6 k-points) on 16 vCPUs, summing to 3.0 min.", "r²SCAN+rVV10 single point, 4 runs (24 atoms): from 32 s (4 k-points, cell with vacuum) to 40 s (24 k-points) on 4 vCPUs, summing to 2.4 min.", "r²SCAN+rVV10 single point with band energies, 3 runs (bands at 14 k-points, cell with vacuum): from 42 s (48 atoms, 9 k-points) to 1.9 min (72 atoms, 6 k-points) on 16 vCPUs (AMD EPYC), summing to 3.7 min.", "r²SCAN+rVV10 single point with band energies, 2 runs (24 atoms, bands at 1 k-point): 16 s (8 k-points) and 19 s (12 k-points) on 4 vCPUs (Intel Xeon).", "HSE06 single point with band energies (24 atoms, 8 k-points, bands at 1 k-point): 14 s on 32 vCPUs (AMD EPYC).", "HSE06 single point, 2 runs (cell with vacuum): 25 s (24 atoms, 4 k-points) and 31 s (48 atoms, 2 k-points) on 16 vCPUs (AMD EPYC).", "Together these used 7.5 vCPU-hours.", "These runs were for 4 cuts of its faces together."]}}